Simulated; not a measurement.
{"formula": "Ni6PdPt12", "space_group": "R-3", "property": "Bader charges", "method": {"name": "r²SCAN, with Bader's analysis of the density", "program": "our DFT code", "known_error": "In our tests on over 100 crystals, our DFT code's and VASP's mean charges of an element differed by 0.01 e in the median, and by about 0.3 e at most, in perchlorates, where our DFT code's match a calculation with all the electrons."}, "notes": ["Sites are numbered by element in the order of the structure's list, and are given only where an element's atoms differ by 0.05 e or more.", "A Bader charge is not an oxidation state: in a salt it's usually smaller, and in an alloy it also counts how the atoms share the space.", "Our own script averages the atoms' charges, and gives any maximum of the density on a bond between two like atoms of a non-metal or metalloid to those atoms.", "Electrons between the atoms, as in an electride, count as an atom's unless the density has a maximum there.", "The values leave out spin–orbit coupling.", "The remaining notes are on the crystal's structure and ground state.", "r²SCAN can give a metal moments that are too large, or that the real one lacks, and can choose the wrong order."], "values": {"mean_charges_e": {"Ni": 0.47, "Pd": 0.14, "Pt": -0.25}, "charges_of_unlike_sites_e": {"Pt1": -0.22, "Pt2": -0.28}, "mean_basin_volumes_Å3": {"Ni": 10.2, "Pd": 13.3, "Pt": 16.1}}, "structure": {"cell": {"a": 11.784, "c": 6.657}, "sites": [["Ni", "18f", 0.0343, 0.281, 0.3331], ["Pd", "3a", 0, 0, 0], ["Pt", "18f", 0.0119, 0.1423, 0.6628], ["Pt", "18f", 0.0654, 0.5618, 0.6692]], "relaxed_in": "r²SCAN", "starting_structure": "a calculated one from the Alexandria database"}, "ground_state": {"method": "r²SCAN", "program": "our DFT code", "energy_above_hull_meV_per_atom": 44, "magnetic_order": "ferromagnetic"}, "run_times": {"this_property": ["Our DFT code, r²SCAN single point with Bader charges (19 atoms, 392 k-points, spin-polarised): 5.1 min on 16 vCPUs (Intel Xeon)."]}}